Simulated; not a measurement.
{"property": "XPS core-level shifts at a defect", "host": "bixbyite Y₂O₃", "formula": "Y2O3", "space_group": "Ia-3", "defect": "F on a site of O next to Si on a site of Y", "symbol": "F_O–Si_Y(0)", "charge": 0, "series": ["Core-level shifts of Si in bixbyite Y₂O₃", "Core-level shifts of F in bixbyite Y₂O₃", "Core-level shifts of the host's atoms around a guest on a site of O next to Si on a site of Y in bixbyite Y₂O₃"], "method": "Every value is calculated by DFT, and not measured, in the plane-wave PAW program VASP 6.6.1. The cell has 160 sites, on a lattice from r²SCAN in our DFT code, with one mean-value k-point, a cutoff of 410 eV and the PAW files F, O, Si_GW and Y_sv. The start is the lowest state of this charge in an earlier search of many sites, shapes and spins, in r²SCAN and HSE06. Its relaxation is in the meta-GGA r²SCAN, as a closed shell. That state's bonds, charges and core levels are used to choose at most three atoms, within 5.5 Å of the defect. On that structure, r²SCAN, the screened hybrid HSE06 and the GGA PBEsol give each one's binding energy as the difference of two total energies (ΔSCF), without and with a whole core hole. Its electron leaves the cell, the valence electrons relax, and the atoms and the other core electrons are held. The hole has no spin, and there is no spin–orbit coupling. Such an energy holds a constant of the PAW file, so only its shift is given, from a reference in the same supercell. Our own code aligns each cell with the perfect one by its far atoms' core levels, and takes out the potential of a charged defect's images, as Kumagai and Oba's point charges (Phys. Rev. B 89, 195205) in the crystal's calculated static permittivity. Bader charges are from critic2, with the smooth valence density summed in the whole density's basins, so they can differ from all-electron ones. The warm-ups start from neutral atoms' density, which in a charged cell draws a harmless warning from VASP's mixer (BRMIX).", "definitions": "A positive shift is to a higher binding energy. It's that between two peaks of one sample, with one Fermi level, in the limit of few defects. A defect that moves the Fermi level also moves all the peaks together, which isn't counted. A charged defect's own potential is counted, with no screening by free carriers or by a nearby defect of the other sign. The initial-state part is from the Kohn–Sham core level in the ground state, and the screening part is the rest, which is negative where the electrons screen the hole better than at the reference. The final state is the one that an SCF with a closed shell reached, and there are no satellites, widths or intensities. Few atoms lie beside a dilute defect, so a shift doesn't show that its peak could be seen. A small v is a vacancy.", "lab_check": "This method missed its lab check, whose mark was a mean miss of 25%. On 36 shifts of a host's atom with one or two known bonds changed, r²SCAN's mean miss was 0.63 eV, or 56% of the measured shifts' mean size (59% in HSE06 and 52% in PBEsol). Of the 34 that were measured at 0.3 eV or more, it gave 33 the right sign and 1 almost no shift, but it gave the smaller shift of Si–H in silicon the wrong sign. All are lines of O, C, Si, Ge or As, so no metal's line was checked, and none was measured at a lone defect in a bulk crystal. They are of the same bond at a surface, at an interface or in a film, where its strain, screening and charge differ. Our shift was too large in 13 of the 14 where our defect was charged (mostly O–H), and too small in 15 of the 22 where it was neutral. On 6 shifts between two forms of a guest, mostly in heavily doped or implanted samples, r²SCAN's mean miss was 2.55 eV (89%), with every sign right. Most of that miss is from two shifts in SiO₂ between forms of opposite charge, which it made about 2.5 times too large.", "known_error": "In our tests in r²SCAN, a cell about twice as large moved 35 shifts at 16 charged defects by a mean 0.02 eV (1.5% of their mean size) and at most 0.08, and 12 shifts at 6 neutral ones by a mean 0.04 eV (6%) and at most 0.15, at a deep defect in silicon. A cutoff of 600 eV with harder PAW files for the light elements moved 20 shifts by a mean 0.01 eV (0.7%). Like atoms' core levels in the perfect cells differ by up to 0.04 eV, and mostly by under 0.01, so a shift of under 0.1 eV means little. Searching 61 defects again, with three times the random moves, found a lower state at 7 of their 183 stable charges (4%).", "notes": ["In our tests on a few gas molecules, the frozen core of this PAW file for Si made Si 2p shifts about 10% larger than all-electron ΔSCF's in PySCF with bonds to F or Cl, and about 20% with bonds to O."], "lines": [{"line": "Si 2p", "atom": "Si1", "which": "the defect's own Si", "neighbours_in_r²SCAN": "3 O at 1.70 to 1.71 Å and 3 Y at 2.90 to 3.01 Å", "Bader_charge_in_r²SCAN_e": 1.84, "against": "the line of Si_Y(+1) in the same crystal", "shift_eV": {"r²SCAN": -1.72, "HSE06": -1.67, "PBEsol": -1.48}, "agreement_between_methods": "The three methods agree on the sign. They span 0.24 eV, or 15% of their mean size.", "parts_in_r²SCAN_eV": {"initial_state": -1.22, "screening": -0.5}, "alignment_and_images_included_in_r²SCAN_eV": -0.22, "reference_sites_in_r²SCAN": [{"neighbours": "4 O at 1.69 Å", "Bader_charge_e": 3.16}]}, {"line": "F 1s", "atom": "F2", "which": "the defect's own F", "neighbours_in_r²SCAN": "3 Y at 2.25 to 2.38 Å and 2 O at 2.82 to 2.83 Å", "Bader_charge_in_r²SCAN_e": -0.84, "against": "the line of F_O(+1) in the same crystal", "shift_eV": {"r²SCAN": -0.99, "HSE06": -1.01, "PBEsol": -0.94}, "agreement_between_methods": "The three methods agree on the sign. They span 0.07 eV, or 7% of their mean size.", "parts_in_r²SCAN_eV": {"initial_state": -1.06, "screening": 0.07}, "alignment_and_images_included_in_r²SCAN_eV": -0.24, "reference_sites_in_r²SCAN": [{"neighbours": "4 Y at 2.35 to 2.48 Å and 5 O at 2.87 to 3.02 Å", "Bader_charge_e": -0.86}]}, {"line": "O 1s", "atom": "O4", "which": "the O whose bonds the defect changes most, or one of several such, which is on or near a site of its own, 1.7 Å from the nearest part of the defect", "neighbours_in_r²SCAN": "1 Si at 1.71 Å and 3 Y at 2.42 to 2.52 Å", "Bader_charge_in_r²SCAN_e": -1.59, "against": "the line of O in the perfect crystal", "shift_eV": {"r²SCAN": 0.88, "HSE06": 0.86, "PBEsol": 0.82}, "agreement_between_methods": "The three methods agree on the sign. They span 0.06 eV, or 7% of their mean size.", "parts_in_r²SCAN_eV": {"initial_state": 0.79, "screening": 0.09}, "alignment_and_images_included_in_r²SCAN_eV": 0.0, "reference_sites_in_r²SCAN": [{"neighbours": "4 Y at 2.25 to 2.33 Å", "Bader_charge_e": -1.47}]}], "structure_in_r²SCAN": {"shape": "One Si lies between the sites, with 3 O at 1.70 to 1.71 Å and 3 Y at 2.90 to 3.01 Å. One F lies 0.32 Å from a 4-fold site of O, with 3 Y at 2.25 to 2.38 Å and 2 O at 2.82 to 2.83 Å. A 6-fold site of Y is empty, 1.35 Å from the Si and 2.58 Å from the F. Those two atoms are 3.85 Å apart. The empty site of Y is of kind 2 of 2, which has 6 O at 2.25 to 2.33 Å in the perfect crystal.", "largest_force_eV_per_Å": 0.03, "triplet_above_the_closed_shell_at_this_structure_and_k_point_eV": 2.77, "nearest_and_most_shifted_atoms": {"columns": "atom, x, y and z (Å from the defect's middle), Bader charge (e), and initial-state shift (eV; F 1s, O 1s, Si 2p and Y 3d) from its own site in the perfect crystal, or for one of the defect's own atoms from its reference", "rows": ["Si1 1.054 0.963 0.961 +1.84 -1.22", "F2 -1.454 -0.968 -1.232 -0.84 -1.06", "O3 1.443 1.412 -0.634 -1.59 +0.77", "O4 -0.598 1.349 1.151 -1.59 +0.79", "O5 1.660 -0.583 1.375 -1.59 +0.70", "Y6 -2.316 0.375 -2.822 +2.21 +0.22", "Y7 -2.276 -2.386 0.346 +2.22 -0.01", "Y8 0.088 -2.338 -2.410 +2.21 +0.05", "O9 1.839 -1.467 -1.502 -1.43 -0.54", "O10 -1.129 -1.516 1.971 -1.42 -0.55", "O11 -0.775 -0.919 -3.971 -1.47 +0.08", "O12 -0.764 -3.673 -0.784 -1.47 +0.01", "Y13 3.054 2.984 0.406 +2.15 -0.02", "Y14 0.162 2.971 2.920 +2.17 +0.07", "Y15 2.975 0.497 3.232 +2.16 +0.23", "O16 -3.279 1.468 -1.144 -1.46 +0.14", "Y17 0.742 2.971 -2.359 +2.21 +0.28", "Y18 -2.222 2.948 0.227 +2.21 +0.23"]}, "references": {"F_O(+1)": "One F lies on a 4-fold site of O, with 4 Y at 2.35 to 2.48 Å and 5 O at 2.87 to 3.02 Å.", "Si_Y(+1)": "One Si lies 0.36 Å from a 6-fold site of Y, with 4 O at 1.69 Å. The site of Y that holds Si is of kind 2 of 2, which has 6 O at 2.25 to 2.33 Å in the perfect crystal."}, "primitive_cell_Å": ["5.3045 5.3045 5.3045", "5.3045 -5.3045 -5.3045", "-5.3045 5.3045 -5.3045"], "supercell_matrix": [[-1, 1, 0], [0, -1, 1], [1, 2, 1]], "nearest_image_Å": 15}, "run_times": ["r²SCAN relaxation in VASP, with core levels and a triplet's single point, 3 runs (160 atoms): 1,591 to 2,138 s each on 16 vCPUs (AMD EPYC, Intel Xeon).", "r²SCAN relaxation of the perfect cell in VASP, with core levels and Bader charges (160 atoms): 566 s on 16 vCPUs (AMD EPYC).", "r²SCAN single point in VASP, and its Bader charges in critic2, 4 runs (160 atoms): 420 to 779 s each on 16 vCPUs (AMD EPYC, Intel Xeon).", "r²SCAN single points without a core hole and with each, in VASP, from a semilocal warm-up, 4 runs (160 atoms): 598 to 1,443 s each on 16 vCPUs (AMD EPYC, Intel Xeon).", "HSE06 single point without a core hole, in VASP, from a semilocal warm-up, 4 runs (160 atoms): 3,131 to 4,204 s each on 16 vCPUs (AMD EPYC).", "HSE06 single point with a core hole, in VASP, from a semilocal warm-up, 6 runs (160 atoms): 3,426 to 4,435 s each on 16 vCPUs (AMD EPYC, Intel Xeon).", "PBEsol single points without a core hole and with each, in VASP, from a semilocal warm-up, 4 runs (160 atoms): 494 to 1,233 s each on 16 vCPUs (AMD EPYC, Intel Xeon).", "PBEsol single point without a core hole, in VASP, from a semilocal warm-up (160 atoms): 256 s on 16 vCPUs (AMD EPYC)."]}